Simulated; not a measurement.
{"formula": "CoSnTeO6", "space_group": "P-31c", "property": "lattice thermal conductivity", "of": {"temperature_K": 300}, "method": {"name": "the phonons' Boltzmann equation with three-phonon, four-phonon and isotope scattering but none by spins, and wave-like tunnelling between branches, on forces from r²SCAN+U", "program": "The DFT code, phono3py 4.13 and FourPhonon 1.3, with our own scripts for the force constants", "known_error": "In our test of r²SCAN near 300 K on 44 crystals that are bonded in three dimensions, it lay typically 13% above single crystals' measured values and 50% above polycrystals', and one in ten was off by a factor of 2. None of those was a metal or a magnet, or held hydrogen."}, "notes": ["The crystal is taken as perfectly ordered, and any mixing of its elements on one kind of site, as in a solid solution, would usually lower the conductivity, and greatly if their masses differ widely.", "The conductivity is a mean over directions, for the perfect lattice as it is at 0 K, whether or not that survives to this temperature.", "The force constants were fitted to the forces in 78 randomly displaced supercells, with Born charges found by perturbation theory with PBEsol+U, on the crystal as relaxed in that, with a U of 3.32 eV on Co.", "The forces are those of the antiferromagnetic state that was calculated, at 0 K. Heat that the spins carry is left out, and so is their scattering of phonons. That scattering would lower the lattice's part, above all where the spins are disordered. In our test at 300 K, MnF₂, MnO and MnTe, and NiO and Fe₂O₃ with a U, came out at 0.7 to 1.4 times their measured conductivities, but Cr₂O₃ at 3.4 times.", "The strongest bonds set the cubic forces' share, which says little of a loosely held atom.", "The carriers' medians are weighted by the heat that each mode carries, and that of the free path needn't be the product of the other two. These medians follow whichever modes still carry the heat, so more scattering can raise them.", "Branches are counted from the lowest at each wavevector.", "The phonons' mesh has 405 wavevectors, and a listed mode's share of the heat is that of all its equivalent wavevectors together. The modes nearest Γ also stand for the longer waves that the mesh misses, so their shares, and those of the lowest frequencies, depend on the mesh.", "Tunnelling between branches is in the conductivity, and is left out of the shares of the heat and of the medians.", "The heat capacity and the diffusivity too are the vibrations' alone.", "Wavevectors q are in the reciprocal axes of the conventional cell.", "The values leave out spin–orbit coupling.", "The remaining notes are on the crystal's structure and ground state.", "In our tests on oxides, the gap in r²SCAN with a U missed measured ones by 0.5 eV on average, and was about as often too wide as too narrow.", "r²SCAN+U can choose the wrong magnetic order, or give one to a crystal that really has none."], "structure": {"cell": {"a": 5.216, "c": 8.913}, "sites": [["Co", "2b", 0, 0, 0], ["Sn", "2c", "1/3", "2/3", 0.25], ["Te", "2d", "2/3", "1/3", 0.25], ["O", "12i", 0.0189, 0.3603, 0.631]], "relaxed_in": "r²SCAN+U (U = 2.3 eV on Co)", "starting_structure": "a calculated one from the Alexandria database"}, "values": {"conductivity_W_per_m_K": 8.2, "conductivity_by_axis_W_per_m_K": {"a": 9.1, "b": 9.1, "c": 6.4}, "isotopically_pure_conductivity_W_per_m_K": 8.3, "conductivity_in_100_nm_grains_W_per_m_K": 5.4, "conductivity_by_axis_within_one_100_nm_grain_W_per_m_K": {"a": 5.9, "b": 5.9, "c": 4.3}, "frequency_below_which_heat_is_carried_in_100_nm_grains_cm-1": {"50%": 93, "90%": 279}, "percent_of_heat_by_the_lowest_three_branches_in_100_nm_grains": 47, "lattice_thermal_diffusivity_mm2_per_s": 3.2, "isochoric_heat_capacity_MJ_per_m3_K": 2.61, "heat_carriers": {"median_free_path_nm": 44, "median_speed_km_per_s": 3.1, "median_lifetime_ps": 12, "percent_of_heat_capacity_that_carries_half_the_heat": 1.0}, "frequency_below_which_heat_is_carried_cm-1": {"50%": 70, "90%": 232}, "percent_of_heat_by_frequency_cm-1": {"0 to 50": 23, "50 to 100": 45, "100 to 150": 15, "150 to 200": 6, "200 to 250": 3, "250 to 300": 3, "300 to 350": 2, "over 350": 3}, "percent_of_heat_by_branch": {"1": 12, "2": 29, "3": 20, "4": 6, "5": 10, "6": 3, "7 to 54": 21}, "modes_that_carry_the_most_heat": [{"branch": 3, "at": "q = (1/9, 0, 0)", "equivalent_wavevectors": 6, "frequency_cm-1": 56, "speed_km_per_s": 6.7, "lifetime_ps": 26, "percent_of_heat": 7.5}, {"branch": 2, "at": "q = (1/9, 0, 0)", "equivalent_wavevectors": 6, "frequency_cm-1": 28, "speed_km_per_s": 3.4, "lifetime_ps": 80, "percent_of_heat": 6.2}, {"branch": 2, "at": "q = (1/9, 0, 1/5)", "equivalent_wavevectors": 12, "frequency_cm-1": 35, "speed_km_per_s": 3.2, "lifetime_ps": 53, "percent_of_heat": 6.1}, {"branch": 3, "at": "q = (1/9, 0, 1/5)", "equivalent_wavevectors": 12, "frequency_cm-1": 64, "speed_km_per_s": 5.9, "lifetime_ps": 14, "percent_of_heat": 5.4}, {"branch": 3, "at": "q = (0, 0, 1/5)", "equivalent_wavevectors": 2, "frequency_cm-1": 37, "speed_km_per_s": 4.8, "lifetime_ps": 57, "percent_of_heat": 3.0}, {"branch": 2, "at": "q = (1/9, 0, 2/5)", "equivalent_wavevectors": 12, "frequency_cm-1": 55, "speed_km_per_s": 3.0, "lifetime_ps": 32, "percent_of_heat": 2.5}, {"branch": 1, "at": "q = (1/9, 0, 1/5)", "equivalent_wavevectors": 12, "frequency_cm-1": 35, "speed_km_per_s": 3.3, "lifetime_ps": 21, "percent_of_heat": 2.5}, {"branch": 5, "at": "q = (2/9, 0, 1/5)", "equivalent_wavevectors": 12, "frequency_cm-1": 112, "speed_km_per_s": 5.5, "lifetime_ps": 8.2, "percent_of_heat": 2.1}], "heat_capacity_weighted_anharmonic_linewidth_percent_of_frequency": 1.2, "cubic_forces_at_classical_thermal_displacements_percent_of_harmonic": 12, "four_phonon_percent_of_heat_carrying_phonons_scattering": 6, "tunnelling_percent_of_conductivity": 3}, "ground_state": {"method": "r²SCAN+U", "program": "dft", "energy_above_hull_meV_per_atom": 63, "magnetic_order": "antiferromagnetic"}, "notes_on_the_results": {"notes": ["The conductivity would be 7% higher without four-phonon scattering, and 1% higher in the relaxation-time approximation.", "Our own correction for the longest sound waves, which phono3py's mesh samples poorly, gives 14% of the conductivity.", "The grains' walls are taken to scatter every phonon. The conductivity in grains includes 0.26 W/(m K) of tunnelling, which was calculated again with the walls' scattering added to the modes' widths. The values by axis within one grain include tunnelling.", "Tunnelling isn't calculated again for the mean values without four-phonon scattering and with one isotope of each element, but is held at 0.26 W/(m K).", "By the fitted force constants, the lowest optical mode at Γ is 77 cm⁻¹, moving the atoms mostly perpendicular to c, with 38% of its kinetic energy on Sn, 37% on Te and 25% on O; and the lowest mode of the waves that double the cell, at A, is 52 cm⁻¹, moving the atoms mostly perpendicular to c, with 33% of its kinetic energy on Te, 33% on Sn, 24% on O and 10% on Co. A mode can be low because its atoms are heavy, so these shares needn't show which atom is held most loosely.", "A separate calculation of its harmonic spectrum, by frozen waves, found no imaginary mode at its own wavevectors."]}, "run_times": {"this_property": ["Drawing of randomly displaced supercells: 2 s on 4 vCPUs (AMD EPYC).", "r²SCAN+U single point, 82 runs (spin-polarised): from 17 s (54 atoms, 6 k-points) to 65 s (90 atoms, 6 k-points) on 16 vCPUs (AMD EPYC), summing to 54 min.", "PBEsol+U single point, 4 runs (18 atoms, spin-polarised): from 9 s (24 k-points, light settings) to 11 s (48 k-points) on 4 vCPUs (AMD EPYC), summing to 40 s.", "PBEsol+U single point (18 atoms, 245 k-points, spin-polarised): 12 s on 16 vCPUs (AMD EPYC).", "PBEsol+U search for the lowest filling of the orbitals, 2 runs (18 atoms, 18 k-points, spin-polarised, light settings): 6 to 22 s each on 4 vCPUs (AMD EPYC).", "PBEsol+U relaxation (18 atoms, 48 k-points, spin-polarised, 6 steps): 11 s on 16 vCPUs (AMD EPYC).", "PBEsol+U single point with band energies, 2 runs (18 atoms, 245 k-points, spin-polarised): 12 s (bands at 14 k-points) and 19 s (bands at 73 k-points) on 16 vCPUs (AMD EPYC).", "PBEsol+U DFPT permittivity and Born charges with their ground state (18 atoms, 75 k-points, further k-points of its own for the field's response, spin-polarised): 74 s on 16 vCPUs (AMD EPYC).", "phono3py and FourPhonon, phonon Boltzmann transport with three-phonon scattering and randomly sampled four-phonon processes, after a fit of force constants to given forces (18 atoms, 405 three-phonon q-points): 4.1 min on 16 vCPUs (AMD EPYC).", "Together these used 16 vCPU-hours."]}}